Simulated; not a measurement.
{"property": "migration barrier of a dopant or an impurity", "host": "Pt", "host_structure": "fcc", "guest": "N", "defect": "interstitial N", "definition": "The highest point of the lowest path that was found on which the guest can travel without end in at least one direction, counted from the defect's lowest form (a form is a relaxed local minimum). As for diffusion in equilibrium, the path needn't pass through that form, though a guest that starts there has to get out of it first. The guest may take a host atom's site while that atom stays beside it (within 3.3 Å for the lowest form, unless the path has a lower one, and about 4.7 Å on the way). It leaves out the energy to form the defect, and any trapping at others.", "method": "Plane-wave PAW DFT in our DFT code, on the host's r²SCAN lattice, with the supercell fixed and all atoms free. Forms were relaxed from many starts and joined by climbing-image elastic bands, in r²SCAN at 420 eV, in 108 sites with 2×2×2 k-points. In all it took 19 relaxations and 26 bands in r²SCAN. r²SCAN's barrier is from single points on the deciding structures, at 520 eV with 4×4×4 k-points. It has no spin polarisation. There is no zero-point, thermal, spin–orbit or added dispersion term.", "known_errors": "r²SCAN missed 13 measured barriers of H, C, N and O in elemental metals by 0.18 eV on average (at worst 0.60 too high). No compound was checked. The search can miss a lower form or path. A second one, with other random starts and twice the effort, moved 3 of 97 barriers by over 0.1 eV. VASP, on the same structures, came within 0.02 eV of 18 r²SCAN barriers of closed-shell defects in hosts with a gap, on average, and 0.11 at worst.", "migration_barrier_eV": {"r2SCAN": 1.81}, "r2SCAN_barrier_is_for_travel": "in all three dimensions", "directions": {"about": "These are r²SCAN's as relaxed, and those by extent count from form A. Directions and planes are in the conventional cell, and stand for their equivalents, which together may span more dimensions than one path does. All but the lowest had a lighter search, and so are upper bounds.", "r2SCAN_barriers_by_extent_of_travel_eV": {"in all three dimensions": 1.87}}, "path": {"about": "Structures and energies here are r²SCAN's as relaxed, before the final single points, and energies count from form A. A letter stands for all of a form's copies by symmetry, and a hop may be taken either way. Up to five of the lowest forms are listed, with those on the path. Other atoms than those named may lie well off their sites.", "forms": {"A": {"r2SCAN_energy_eV": 0.0, "is": "N between the sites. Nearest to the guest are 4 Pt at 1.92 Å."}, "B": {"r2SCAN_energy_eV": 1.7, "is": "N between the sites. Nearest to the guest are 5 Pt at 1.90 to 2.06 Å."}, "C": {"r2SCAN_energy_eV": 1.7, "is": "N between the sites. Nearest to the guest are 6 Pt at 2.07 Å."}, "D": {"r2SCAN_energy_eV": 1.71, "is": "N between the sites. Nearest to the guest are 4 Pt at 1.89 to 1.99 Å."}}, "hops": [{"hop": 1, "between": ["A", "B"], "largest_moves": "N by 1.5 Å", "r2SCAN_energies_along_it_eV": [0.0, 0.5, 1.87, 1.72, 1.75, 1.7], "is_the_highest": true, "its_moments_or_occupations_change_on_the_way": true}], "a_sequence_of_hops_that_repeats": [1, 1], "at_the_highest_saddle": "Nearest to the guest are 3 Pt at 1.88 to 1.93 Å and 1 Pt at 2.26 Å."}, "r2SCAN_as_relaxed_by_sites_in_the_supercell_eV": {"108": 1.87}, "structures": {"about": "The cells are the host's r²SCAN ones. The atoms are those within 4.5 Å of the guest, in Å from it, as r²SCAN relaxed them. The saddle needn't lie beside the lowest form.", "space_group": "Fm-3m (225)", "conventional_cell_ang": [[3.94, 0.0, 0.0], [0.0, 3.94, 0.0], [0.0, 0.0, 3.94]], "supercell_ang": [[0.0, 0.0, 11.82], [11.82, 0.0, 0.0], [0.0, 11.82, 0.0]], "lowest_form": ["N 0.00 0.00 0.00", "Pt -1.11 -1.11 -1.11", "Pt -1.11 1.11 1.11", "Pt 1.11 -1.11 1.11", "Pt 1.11 1.11 -1.11", "Pt 2.96 0.99 0.99", "Pt 2.96 -0.99 -0.99", "Pt 0.98 0.99 2.97", "Pt 0.98 2.97 0.99", "Pt 0.98 -0.99 -2.97", "Pt 0.98 -2.97 -0.99", "Pt -0.99 -0.99 2.97", "Pt -0.99 2.97 -0.99", "Pt -0.99 0.99 -2.97", "Pt -0.99 -2.97 0.99", "Pt -2.97 -0.99 0.99", "Pt -2.97 0.99 -0.99", "Pt -1.01 -3.00 -3.00", "Pt -1.01 3.00 3.00", "Pt 3.00 -1.01 3.00", "Pt 3.00 -3.00 1.01", "Pt 3.00 3.00 -1.01", "Pt 3.00 1.01 -3.00", "Pt -3.01 -1.00 -3.00", "Pt -3.01 1.00 3.00", "Pt -3.01 3.00 1.00", "Pt -3.01 -3.00 -1.00", "Pt 1.00 -3.00 3.00", "Pt 1.00 3.00 -3.00"], "highest_saddle": ["N 0.00 0.00 0.00", "Pt 0.72 -1.69 0.40", "Pt -1.69 0.72 0.40", "Pt 0.73 0.73 -1.63", "Pt 0.61 0.61 2.09", "Pt -1.40 -1.40 -1.65", "Pt 0.63 2.72 0.31", "Pt 2.72 0.63 0.31", "Pt -1.39 -1.39 2.29", "Pt -1.38 2.58 -1.62", "Pt 2.58 -1.38 -1.62", "Pt -1.42 -3.39 0.33", "Pt -3.39 -1.42 0.33", "Pt 2.62 -1.41 2.31", "Pt -1.41 2.62 2.31", "Pt -3.40 0.60 -1.68", "Pt 0.60 -3.40 -1.68", "Pt -1.35 0.60 -3.58", "Pt 0.60 -1.35 -3.58", "Pt 2.64 2.64 -1.66", "Pt 0.61 -3.45 2.35", "Pt -3.45 0.61 2.35", "Pt 2.59 2.59 2.27", "Pt 2.64 -3.45 0.34", "Pt -3.45 2.64 0.34", "Pt 0.59 -1.37 4.22", "Pt -1.37 0.59 4.22", "Pt 0.61 2.57 -3.62", "Pt 2.57 0.61 -3.62"]}, "warnings_in_any_run_including_those_set_aside": {"cutoff_below_recommended": "The cutoff of 420 eV is below the recommended 500 eV.", "neb_electronic_states": "The barrier may be based on energies from two different electronic states.", "neb_end_point": "The last end point is at least 1.680 eV higher than another geometry on the same side of the energy maximum, so the barrier from this end point is underestimated."}, "run_times": ["a stretch of the search, which is many r²SCAN relaxations and elastic bands, in our DFT code, 4 runs (109 atoms): 5,702 to 6,678 s each on 16 vCPUs (AMD EPYC).", "r²SCAN single point, at the higher cutoff and on the finer mesh, in our DFT code, 2 runs (109 atoms): 602 to 609 s each on 16 vCPUs (AMD EPYC)."]}